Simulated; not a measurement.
{"formula": "TlSr5I5", "space_group": "C2/m", "property": "Bader charges", "method": {"name": "r²SCAN+rVV10, with Bader's analysis of the density", "program": "our DFT code", "known_error": "In our tests on over 100 crystals, our DFT code's and VASP's mean charges of an element differed by 0.01 e in the median, and by about 0.3 e at most, in perchlorates, where our DFT code's match a calculation with all the electrons."}, "notes": ["A Bader charge is not an oxidation state: in a salt it's usually smaller, and in an alloy it also counts how the atoms share the space.", "Our own script averages the atoms' charges, and gives any maximum of the density on a bond between two like atoms of a non-metal or metalloid to those atoms.", "The values leave out spin–orbit coupling.", "The remaining notes are on the crystal's structure and ground state.", "The ground state's two gaps alone don't show whether spin–orbit coupling has inverted the bands.", "Without spin–orbit coupling, the gap in r²SCAN+rVV10 of a halide of Tl or Pb is typically about 10% too narrow.", "With spin–orbit coupling a gap in r²SCAN+rVV10 is usually too narrow, unless the bands are inverted, so it needn't be nearer the real one than the gap without."], "values": {"mean_charges_e": {"Tl": -2.73, "Sr": 1.42, "I": -0.88}, "mean_basin_volumes_Å3": {"Tl": 67.1, "Sr": 22.5, "I": 56.2}}, "structure": {"cell": {"a": 15.654, "b": 6.613, "c": 9.608, "beta": 108.61}, "sites": [["Tl", "2a", 0, 0, 0], ["Sr", "2b", 0, 0.5, 0], ["Sr", "4i", 0.1472, 0, 0.843], ["Sr", "4i", 0.1479, 0, 0.3089], ["I", "2c", 0, 0, 0.5], ["I", "4i", 0.3045, 0, 0.6558], ["I", "4i", 0.3254, 0, 0.1702]], "relaxed_in": "r²SCAN+rVV10", "starting_structure": "a calculated one from the Alexandria database"}, "ground_state": {"method": "r²SCAN+rVV10", "program": "our DFT code", "energy_above_hull_meV_per_atom": 1, "magnetic_order": "none"}, "notes_on_the_results": {"notes": ["The basins leave out 2% of the cell, where the density is under 0.001 electrons per bohr³."]}, "run_times": {"this_property": ["Our DFT code, r²SCAN+rVV10 single point with Bader charges (11 atoms, 100 k-points): 15 s on 16 vCPUs (AMD EPYC)."]}}